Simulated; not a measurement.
{"step": "Al(N(CH3)2)(CH3)* → Al(N(CH3)2)* + CH3*", "face": "γ-TiAl(110)", "about": "Part of a network of reactions for the thermal atomic layer deposition of TiAl on itself. The slab was cut from the crystal at rev-vdW-DF2's lattice (a = 2.808, c = 4.064 Å), and is 8.4 Å thick, with its lowest 57% of atoms held and Al outermost. Its indices are those of the usual four-atom cell, whose a is √2 times that one. In rev-vdW-DF2 it had the lowest surface energy, by only 1 to 3%, of 8 endings of 5 low-index faces that aren't polar, each in its smallest cell, at chemical potentials midway between those of the film's equilibria with its two neighbouring solids. In rev-vdW-DF2's tests of this slab with Cl, CO and an adatom, a finer k-mesh than the energies' moved an energy of adsorption by up to 0.02 eV (1.3%), a wider cell (where the site was the same) by 0.02 eV (1.4%), and more held layers by 0.09 eV (6.0%), where the percentages are of those energies' mean size. The film is taken to be this form of the crystal, though it may grow in another, or be amorphous. The clean slab has no moment in rev-vdW-DF2, but r²SCAN+rVV10 has a magnetic state that is 5 meV an atom lower, which isn't used.", "method": "Plane-wave PAW DFT in our DFT code. rev-vdW-DF2 made the structures and vibrations, from starts that learned potentials proposed, and r²SCAN+rVV10, optB88-vdW and RPBE are single points on those structures. optB88-vdW is close kin to rev-vdW-DF2, so their agreement shows little, and RPBE has no dispersion, so it binds large fragments too weakly. A star marks what is adsorbed. Each fragment is alone in its cell on a clean face, where a film that grows is crowded and rough. Energies are electronic, with no zero-point energy unless they say so. The slab is Al48Ti36, with its lowest 48 atoms held, in a cell of 1.37 nm² by 25 Å, with a dipole correction. Its k-mesh is 2×2 shifted for structures and 3×3 for energies, which are extrapolated from a Gaussian smearing of 0.2 eV. Each energy had a search for lower electronic states. rev-vdW-DF2's also tested for a magnet, and the other methods have spin only where it found one. Wavenumbers are with the slab held still, so by the reduced mass the stretch of a bond to one of its atoms is too low, by up to about half where that atom is much the lighter. Reactants and products are each at their lowest found, and apart, from runs that aren't among those timed here. Atoms count as bonded within 1.22 times the sum of their covalent radii plus 0.1 Å, and hollows of different stacking aren't told apart.", "search": "The learned potential PET-MAD began 18 scans and 40 guesses with the bonds half made, and refined the lowest, which it also tried at 24 other places. Another learned potential climbed from 32 copies of the lowest tops. DFT tried 1 of the lowest paths, and a lower one may exist. Moves between sites and conformers are taken to be faster than the step. One calculator jumped between all these structures, which is the likely cause of any warning on its trajectory's energy.", "known_errors": ["Against 15 barriers of small molecules on Ru, Rh, Ir and NiAl, derived from measurements (three are those of functionals that match molecular beams, one of them RPBE), the mean absolute error was 0.41 eV (46% of the mean size) in rev-vdW-DF2, 0.50 (55%) in r²SCAN+rVV10, 0.35 (39%) in optB88-vdW and 0.16 (18%) in RPBE. On average rev-vdW-DF2 put the 7 from the gas 0.56 eV (77%) too low, the 5 splittings on the surface 0.29 eV (31%) too low and the 3 recombinations 0.28 eV (22%) too high. In rev-vdW-DF2, 29 differences between them of over 0.2 eV (0.87 on average) were 58% off, and 86% had the right sign. So rev-vdW-DF2 missed our pass mark (0.2 eV and 25%, with differences under 50% off and 85% right in sign). RPBE met it. Trends between faces are barely tested. No measured case had a halogen, a precursor or a large ligand, or was on Mo or a silicide.", "In all 26 whole reactions that were checked against tabulated enthalpies (of metal halides, carbonyls and RuO₄), all four methods put the way from the gaseous precursor to the film too far uphill, by a mean 1.6 to 1.9 eV a molecule (47% to 57% of the mean size). Their spread doesn't show this error, and how it's shared among the steps is unknown.", "A random 162 steps were searched again on PET-MAD alone, about three times as hard and from another seed. In rev-vdW-DF2 its top was over 0.1 eV lower (about 14% of a typical barrier) in 24, and that much higher in 11. Only 10 of the lower ones were converged saddles that lead to the products, and those were at most 0.5 eV lower.", "As a test of the program alone, VASP made r²SCAN+rVV10 single points on the same structures for 1099 steps of smaller fragments without spin. Its barriers differed from our DFT code's by a mean 0.004 eV (0.6% of their mean size), and by at most 0.03."], "outcome": "On the lowest proposed path DFT couldn't converge this step's saddle, so the barrier is only an estimate, which may be too high or too low. The top is no stationary point: DFT relaxed it with its reacting coordinates held where PET-MAD's path was highest, and with springs on any other bond within the adsorbate that was about to part. ", "reaction_energy_eV": {"rev-vdW-DF2": 0.86, "r²SCAN+rVV10": 0.97, "optB88-vdW": 0.86, "RPBE": 0.79, "range": "0.18 eV, 21% of their mean size (0.11 eV without RPBE)", "signs": "agree"}, "in_rev-vdW-DF2": {"apart": {"Al(N(CH3)2)(CH3)*": "Al to 4 Al and 1 Ti; N to 1 Al", "Al(N(CH3)2)*": "Al to 4 Al and 1 Ti; N to 1 Al", "CH3*": "C to 1 Al"}, "at_the_top": {"bonds_to_the_slab_Å": {"Al1–Al(s)": [2.52, 2.52], "Al1–Ti(s)": [2.69, 2.75], "C2–Al(s)": [2.01], "N10–Al(s)": [2.15]}, "own_bonds_Å": {"Al1–N10": 1.93, "C6–N10": 1.48, "N10–C11": 1.48}, "bader_charge_e": -1.67, "bader_charges_e": {"Al1": -0.03, "C2": -0.68, "C6": 0.3, "N10": -1.5, "C11": 0.3}, "work_function_eV": {"clean": 4.29, "with_it": 3.87}, "d_band_centre_of_the_bonded_atoms_when_clean_eV": 1.13, "largest_move_of_a_slab_atom_Å": 0.38, "wavenumbers_cm-1": "19i 81 88 95 103 112 159 186 226 230 273 275 339 406 457 534 604 616 892 1014 1076 1096 1130 1140 1199 1379 1388 1395 1405 1417 1434 1435 1451 2895 2897 2908 2958 2962 2967 2970 2984 2987"}}, "run_times": ["a search for a fragment's poses with the learned potential PET-MAD (98 atoms): 858 s on 16 vCPUs (AMD EPYC).", "a search for a step's saddles with the learned potential PET-MAD (98 atoms): 1,498 s on 16 vCPUs (AMD EPYC).", "rev-vdW-DF2 search for a saddle and its ends in our DFT code, with the learned potential PET-MAD choosing the steps, 2 runs (98 atoms): 494 to 1,717 s each on 16 vCPUs (AMD EPYC).", "rev-vdW-DF2 relaxation of a slab in our DFT code (84 atoms): 24 s on 16 vCPUs (AMD EPYC).", "rev-vdW-DF2 single point on a slab in our DFT code, with a search for lower electronic states, 3 runs (84 to 98 atoms): 22 to 663 s each on 16 vCPUs (AMD EPYC, Intel Xeon).", "r²SCAN+rVV10 single point on a slab in our DFT code, with a search for lower electronic states, 2 runs (84 to 98 atoms): 85 to 192 s each on 16 vCPUs (AMD EPYC).", "optB88-vdW single point on a slab in our DFT code, with a search for lower electronic states, 2 runs (84 to 98 atoms): 35 to 198 s each on 16 vCPUs (AMD EPYC, Intel Xeon).", "RPBE single point on a slab in our DFT code, with a search for lower electronic states, 2 runs (84 to 98 atoms): 26 to 35 s each on 16 vCPUs (AMD EPYC).", "searches for saddles and their ends with a learned potential, and not DFT (98 atoms): 64 s on one shared H100.", "rev-vdW-DF2 force constants of an adsorbate by finite differences in our DFT code, 3 runs (98 atoms): 373 to 648 s each on 16 vCPUs (AMD EPYC, Intel Xeon)."]}